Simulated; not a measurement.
{"kind": "the pinning of a ferroelectric domain wall by a point defect", "material": "AlN", "phase": "wurtzite (P6₃mc), whose non-polar parent has flat hexagonal layers. That phase is assumed, and needn't be the stable one, nor switch in practice", "condition": "on its own relaxed lattice", "wall": "180° wall on (11-20), the armchair inversion boundary", "defect": "Hf in place of Al, with a charge of +1", "site": "at (0.333, 0.667, 0) of the non-polar parent's cell", "method": "Plane-wave PAW DFT at 0 K, with no applied field and no zero-point energy, in our DFT code, whose builds are named with the runs below. The main method is r²SCAN+rVV10, on whose forces the structures were relaxed. The periodic cell has 240 sites and two walls, and is 23 Å long. Its vectors are held at the clean cell's, midway through a step. The defect repeats every 9.9 Å along the wall, one to 107 Å², and every energy is for that area. A uniform background balances its charge, with no correction. Its images make a charged sheet, whose field can attract a wall that is more polarisable than a domain. One wall was put at 6 places, 1.6 Å apart. At each, the defect began on its own site, wherever the switching had carried that, and its diffusion wasn't searched. Deep in a domain the defect lies 7.0 Å or more from either wall. Each time DFT relaxed it, the learned potential PET-MAD then relaxed 11 shaken copies, and DFT tried the lowest other forms that it found, and those from the wall's other places, if any. A wall's stated distance leaves out any slide or lean of under a fifth of a step. At its lowest place, the host's moves and any empty site count from a clean cell whose wall lies only about there, which can shift them by 0.1 Å or more. A climbing elastic band joins each place to the next. It began on the clean wall's path, and on another too where PET-MAD found a lower one from other orders of the moving rows. The wall was held flat, so that all the rows of atoms in one plane reverse together, and PET-MAD proposed the band's steps. A wall that moves row by row meets lower barriers. The values in r²SCAN, PBEsol, LDA and HSE06 are single points on the main method's structures, stretched to each one's own lattice, which tend to agree better than separate relaxations would. Our DFT code's energies are on a shifted 2×2×1 k-mesh, at a cutoff of 540 eV (510 in HSE06). Its search for lower electronic states was on for each of those points, which were closed shells, without spin.", "numerical_checks": "For 55 cases in AlN, GaN and ZnO, a cell of 1.5 or 2 times the area, with longer columns, changed 54 bindings by 0.012 eV on average (7% of their mean size, and 0.15 eV at most, though some under 0.04 eV rose by half or more), and one by 0.22 eV, or 46% (GaN's N vacancy with a charge of +3, which took another form in the wider cell). But the barrier through the defect, less the clean wall's, fell in 46 of the 47 that have one, on average by about 100% of its mean size, and in nine enough to change its sign. For three defects in PbTiO₃, at 2.25 times the area, those two changes were 27% and 87%. For six at HfO₂'s Pbca wall, at twice the area, they were 7% and 104%, and for a charged vacancy the second changed sign. At another of HfO₂'s (010) walls three bindings fell by 8 to 38%, most for a charged vacancy that had held the wall partway through a step. So barriers, and such bindings, hold only for the cell that is named. Other walls of fluorites, and the niobates, hadn't been compared so. In 16 cases VASP's bindings on the same structures differed by 4% on average. Three times as many shaken copies changed none of 15 defects in AlN, HfO₂ and PbTiO₃ by over 1 meV, but shakes can miss a lower form altogether. Only fluorites can have had such starts, and the method says if they did. ", "series": ["The 180° wall on (11-20), the armchair inversion boundary, in AlN, on its own relaxed lattice, with a defect at (0.333, 0.667, 0) of the non-polar parent's cell, in a supercell of 240 sites, changing the defect"], "lab_check": "No measured barrier or binding energy was found, nor any directly measured wall energy, so those are unchecked. The main method met five of six marks on walls' structure and gap, which were set beforehand. At GaN's (10-10) wall one domain's Ga layers lie 7.5 pm along c from the other's N layers, against a measured 8 ± 1 (7% less), and the wall expands by 4.7 pm, against 0 ± 4, which is the miss (1.7% of the planes' spacing; Labat et al., doi:10.1021/acsnano.5b03857). That plane is lower than (11-20), as is seen. The gap there is unchanged within 0.4%, where luminescence suggests a fall of 0.55% (arXiv:1607.04036). That met its mark only barely, so small changes of a gap shouldn't be trusted. In GaN with 31% Sc, the steps between facing columns are 2% larger for the metals, and 15% smaller for N, than those imaged in a film that its authors modelled at that share (arXiv:2312.08645).", "frame": "The wall lies in the xy plane, with the domain A above it and B below, and a step moves it upwards, so that B grows. From the non-polar parent, A's cations are shifted against its anions towards +x, and B's towards −x, and at a 90° wall both towards +z as well. A row is a line of atoms along x.", "meanings": "The binding energy is how far the lowest of the wall's places lies below the defect deep in the domain that it prefers. It's about zero or negative for a defect that repels the wall. The highest climb is the largest rise from any place to a later one as the wall passes, where steps beyond those calculated are taken to have the clean barrier.", "binding_energy_eV": {"r²SCAN+rVV10": 0.013, "r²SCAN": 0.006, "PBEsol": 0.034, "LDA": 0.036, "HSE06": 0.028}, "energy_deep_in_B_less_that_deep_in_A_eV": {"r²SCAN+rVV10": 0.0, "r²SCAN": 0.0, "PBEsol": 0.0, "LDA": 0.0, "HSE06": 0.0}, "clean_wall's_barrier_eV": {"r²SCAN+rVV10": 2.042, "r²SCAN": 2.048, "PBEsol": 1.873, "LDA": 1.946, "HSE06": 2.017}, "barrier_of_the_step_through_the_defect_upwards_and_downwards_eV": {"r²SCAN+rVV10": [1.778, 1.779], "r²SCAN": [1.789, 1.789], "PBEsol": [1.626, 1.626], "LDA": [1.688, 1.688], "HSE06": [1.749, 1.749]}, "highest_climb_to_pass_the_defect_upwards_and_downwards_eV": {"r²SCAN+rVV10": [2.072, 2.072], "r²SCAN": [2.07, 2.07], "PBEsol": [1.921, 1.921], "LDA": [1.996, 1.996], "HSE06": [2.057, 2.057]}, "agreement": "The methods agree on the sign of the defect's binding energy to the wall, and span 83% of the largest value. The methods agree on the sign of the barrier of the step through the defect, as the mean of its two directions, less the clean wall's, and span 7% of the largest value. The methods agree on the sign of the highest climb to pass the defect, in the harder direction, less the clean wall's barrier, and span 57% of the largest value.", "as_the_wall_passes": {"states": ["defect deep in A", "wall 3.9 Å below the defect", "top of band 1", "wall 2.3 Å below the defect", "top of band 2", "wall 0.8 Å below the defect", "top of band 3", "wall 0.8 Å above the defect", "top of band 4", "wall 2.3 Å above the defect", "top of band 5", "wall 3.9 Å above the defect", "defect deep in B"], "energies_eV": {"r²SCAN+rVV10": [0.0, -0.006, 2.059, 0.009, 2.051, -0.013, 1.766, -0.013, 2.051, 0.009, 2.059, -0.006, 0.0], "r²SCAN": [0.0, -0.006, 2.064, 0.009, 2.056, -0.005, 1.783, -0.006, 2.056, 0.008, 2.064, -0.006, 0.0], "PBEsol": [0.0, -0.003, 1.887, 0.002, 1.867, -0.034, 1.592, -0.034, 1.866, 0.002, 1.887, -0.003, 0.0], "LDA": [0.0, -0.004, 1.961, 0.004, 1.943, -0.036, 1.652, -0.036, 1.942, 0.004, 1.961, -0.004, 0.0], "HSE06": [0.0, -0.005, 2.029, 0.006, 2.013, -0.027, 1.722, -0.028, 2.014, 0.006, 2.029, -0.005, 0.0]}}, "in_r²SCAN+rVV10": {"clean_wall_energy_mJ_per_m2": 299, "single_domain": {"lattice_Å": {"a": 3.104, "c": 4.973}, "change_of_polarisation_as_the_wall_passes_by_Berry_phases_µC_per_cm2": 269.7}, "deep_in_A": {"Hf in place of Al": {"distances_to_the_nearest_counter_ions_Å": [2.02, 2.02, 2.02, 2.04, 2.93], "Bader_charge": 2.34}, "furthest_move_of_a_host_atom": "N, by 0.15 Å"}, "deep_in_B": {"Hf in place of Al": {"distances_to_the_nearest_counter_ions_Å": [2.02, 2.02, 2.02, 2.04, 2.93], "Bader_charge": 2.34}, "furthest_move_of_a_host_atom": "N, by 0.15 Å"}, "at_the_lowest_of_the_wall's_places": {"Hf in place of Al": {"distances_to_the_nearest_counter_ions_Å": [2.0, 2.02, 2.02, 2.08, 2.76], "Bader_charge": 2.35}, "furthest_move_of_a_host_atom": "N, by 0.18 Å"}}, "from_the_last_filled_level_to_the_first_empty_one_on_the_k-mesh_deep_in_A_deep_in_B_and_at_the_lowest_place_eV": {"about": "The charged sheet bends the bands across this cell, which can narrow these by 1 eV or more, and in a squat cell its images can widen them. So they're neither the crystal's gap nor a lone defect's level.", "r²SCAN+rVV10": [4.68, 4.68, 4.3], "HSE06": [5.54, 5.54, 5.16], "with_the_walls_and_no_defect": {"r²SCAN+rVV10": 5.43, "HSE06": 6.19}}, "structure_in_r²SCAN+rVV10": {"about": "The atoms within 3.9 Å of the defect at the lowest of the wall's places, in Å from it.", "atoms": ["Hf 0.000 0.000 0.000", "N 0.451 1.947 -0.013", "N -0.079 -0.987 1.761", "N 0.465 -0.993 -1.698", "N -2.079 -0.010 0.003", "N 2.761 -0.005 -0.003", "Al -2.018 -0.951 1.676", "Al 2.361 -0.940 -1.614", "Al 2.385 1.845 -0.009", "Al -0.185 2.742 -1.582", "Al -0.180 -0.011 -3.179", "Al -0.183 -2.755 -1.588", "Al -2.679 1.776 -0.019", "Al -2.682 -0.919 -1.558", "Al 0.516 -2.745 1.673", "Al 0.545 2.762 1.674", "Al 0.529 -0.005 3.239", "Al 2.980 -0.939 1.658", "N 0.414 1.779 -3.092", "N 0.404 -3.584 -0.013", "N -0.070 1.778 3.148", "N -2.073 2.679 -1.544", "N -2.074 -0.015 -3.096", "N -2.071 -2.696 -1.548"]}, "run_times": ["r²SCAN+rVV10 relaxation of the unit cell in our DFT code, with starts or steps proposed by the learned potential PET-MAD, and its Berry phases (4 atoms): 26 s on 8 vCPUs (AMD EPYC).", "r²SCAN+rVV10 relaxations and elastic bands of a clean wall in our DFT code, with starts or steps proposed by the learned potential PET-MAD (60 atoms): 322 s on 8 vCPUs (AMD EPYC).", "r²SCAN+rVV10 single points in our DFT code, with a search for lower electronic states (60 atoms): 61 s on 8 vCPUs (AMD EPYC).", "r²SCAN+rVV10 relaxations and elastic bands of the clean wall in the defect's cell, in our DFT code, with starts or steps proposed by the learned potential PET-MAD (240 atoms): 3,493 s on 16 vCPUs (AMD EPYC).", "r²SCAN+rVV10 relaxations of the defect with the wall at one place, in our DFT code, with starts or steps proposed by the learned potential PET-MAD, 8 runs (240 atoms): 155 to 207 s each on 16 vCPUs (AMD EPYC).", "r²SCAN+rVV10 relaxations in our DFT code, where the defect's forms at the wall's places differed, from each other's: 8 s on 16 vCPUs (AMD EPYC).", "r²SCAN+rVV10 elastic bands of one step of the wall, in our DFT code, with starts or steps proposed by the learned potential PET-MAD, 5 runs (240 atoms): 915 to 2,013 s each on 16 vCPUs (AMD EPYC).", "r²SCAN+rVV10 single points in our DFT code, with a search for lower electronic states, 2 runs (240 atoms): 378 to 1,371 s each on 16 vCPUs (AMD EPYC).", "r²SCAN relaxation of the unit cell in our DFT code, with starts or steps proposed by the learned potential PET-MAD, and its Berry phases (4 atoms): 22 s on 8 vCPUs (AMD EPYC).", "r²SCAN single points in our DFT code, with a search for lower electronic states, 2 runs (240 atoms): 807 to 1,172 s each on 16 vCPUs (AMD EPYC, Intel Xeon).", "PBEsol relaxation of the unit cell in our DFT code, with starts or steps proposed by the learned potential PET-MAD, and its Berry phases (4 atoms): 20 s on 8 vCPUs (AMD EPYC).", "PBEsol single points in our DFT code, with a search for lower electronic states, 2 runs (240 atoms): 165 to 440 s each on 16 vCPUs (AMD EPYC).", "LDA relaxation of the unit cell in our DFT code, with starts or steps proposed by the learned potential PET-MAD, and its Berry phases (4 atoms): 17 s on 8 vCPUs (AMD EPYC).", "LDA single points in our DFT code, with a search for lower electronic states, 2 runs (240 atoms): 189 to 346 s each on 16 vCPUs (AMD EPYC).", "HSE06 relaxation of the unit cell in our DFT code, with starts or steps proposed by the learned potential PET-MAD (4 atoms): 19 s on 8 vCPUs (AMD EPYC).", "HSE06 single points in our DFT code, with a search for lower electronic states, 2 runs (240 atoms): 85 to 181 s each on one H200."]}